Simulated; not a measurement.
{"formula": "RbCuCl3", "space_group": "P6_3/mmc", "property": "band gap", "method": {"name": "HSE06, without phonons or spin–orbit coupling", "program": "dft", "known_error": "In our tests on 44 magnetic insulators of 3d metals, HSE06 missed the measured gap, mostly an edge of absorption, by 0.7 eV on average, and was usually too wide."}, "notes": ["The least direct gap is taken within one spin.", "HSE06's band edges were sought on its k-mesh, at points where the ground state's bands lie at or near their edges, and where its own levels pointed to a narrower gap. So a place that symmetry doesn't fix is usually taken from those bands, and is only rough.", "Coordinates of k are in the reciprocal axes of the conventional cell.", "The remaining notes are on the crystal's structure and ground state.", "Without a U, r²SCAN+rVV10 can turn an insulating oxide or halide with moments into a metal.", "r²SCAN+rVV10 can give a metal moments that are too large, or that the real one lacks, and can choose the wrong order."], "caution": "Some of these results are doubtful; see the notes after them.", "values": {"band_gap_eV": 1.91, "gap_type": "indirect", "valence_top_at": "near k = (0, 0, 0.4)", "conduction_bottom_at": "near k = (0.5, 0, 0.47)", "least_direct_gap_eV": 1.96, "least_direct_gap_at": "near k = (0.5, 0, 0.47)", "sizes_of_the_largest_moments_within_atomic_spheres_μB": {"Cu": 0.69}}, "structure": {"cell": {"a": 6.862, "c": 5.815}, "sites": [["Rb", "2c", "1/3", "2/3", 0.25], ["Cu", "2a", 0, 0, 0], ["Cl", "6h", 0.8374, 0.6748, 0.25]], "relaxed_in": "r²SCAN+rVV10", "starting_structure": "a calculated one from the Materials Project"}, "ground_state": {"method": "r²SCAN+rVV10", "program": "dft", "energy_above_hull_meV_per_atom": 45, "band_gap_eV": 0.0, "magnetic_order": "ferromagnetic", "kind_of_order_is_decided_in_this_method": false}, "notes_on_the_results": {"notes": ["Both edges belong to the minority spin.", "HSE06's state is the lower of two that were found with the d or f orbitals filled differently, by 72 meV per atom.", "The structure was relaxed as a metal's, since r²SCAN+rVV10 leaves it no gap.", "The remaining notes are on the crystal's structure and ground state.", "The crystal lies 45 meV per atom above another structure of this formula, one from the Materials Project in space group I4/mcm.", "Another structure of this formula, one from the Materials Project in space group C2/c, lies 30 meV per atom below the crystal.", "The magnetic order is undecided, since the lowest states are too close to rank with confidence.", "The Cu ions lie on a symmetry axis and, by a rough count from the net moment, may have their d level partly filled. Uniform strains that split it led to no clearly lower state, but no run started from a Jahn–Teller distortion that alternates from ion to ion. So r²SCAN+rVV10 could have missed a gap that needs such a distortion, or an order of the orbitals or charges."]}, "run_times": {"this_property": ["HSE06 single point with band energies (10 atoms, 80 k-points, bands at 7 k-points, spin-polarised): 3.3 min on 16 vCPUs (AMD EPYC).", "PBEsol+U single point, 5 runs (10 atoms, 3×3×3 k-mesh, spin-polarised): 8 to 68 s each on 4 vCPUs (AMD EPYC), summing to 2.7 min.", "PBEsol+U search for the lowest filling of the orbitals (10 atoms, 3×3×3 k-mesh, spin-polarised, light settings): 2.8 min on 4 vCPUs (AMD EPYC).", "PBEsol+U single point (10 atoms, 3×3×3 k-mesh, spin-polarised): 9 s on 4 vCPUs (AMD EPYC).", "HSE06 single point with band energies, 2 runs (10 atoms, 80 k-points, spin-polarised): 74 s (bands at 7 k-points) and 97 s (bands at 20 k-points) on 16 vCPUs (AMD EPYC).", "Together these used 2.0 vCPU-hours."]}}